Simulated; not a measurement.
{"material": "Si₀.₇₅Ge₀.₂₅/Si on Si₀.₅Ge₀.₅(001)", "family": "junctions of silicon, germanium and tin", "design": {"substrate": "Si0.5Ge0.5", "face": "001", "first": "Si0.75Ge0.25", "second": "Si"}, "junction": "Si₀.₇₅Ge₀.₂₅/Si on Si₀.₅Ge₀.₅(001)", "substrate": "Si0.5Ge0.5", "face": "001", "method": "VASP. Each layer is strained to the substrate's lattice and relaxed in r²SCAN+rVV10. Its band edges are HSE06's, plus the shift that spin–orbit coupling gives the valence edge in r²SCAN. A superlattice of the two, relaxed in r²SCAN, lines them up. An alloy's conduction edge is the centre of its lowest unfolded valley. Its valence edge comes from the centre of its cell's three top levels, split again by the standard three-band formula, with its parents' calculated splitting under this strain and the cell's own strength of spin–orbit coupling.", "check_against_measurements": {"summary": "Against 19 measured junctions on (001), the barrier for holes missed by 0.10 eV on average, which passed narrowly. Most were measured by only one laboratory each, 17 have pure silicon as one side, and only three differ in tin, by up to 10%. The four barriers for electrons all join silicon to alloys with at most 35% germanium, so those in germanium-rich or tin alloys are unchecked, as are junctions of germanium with its tin alloys, the (110) face and the gaps.", "properties": {"barrier for holes": {"bar": "met", "least_change_taken_as_resolved": "0.2 eV"}, "barrier for electrons": {"bar": "missed, with only four measured junctions against the six needed, though those were 0.05 eV off on average", "least_change_taken_as_resolved": "0.2 eV"}}}, "limits": "The atoms are at rest and the interfaces abrupt. Each layer is taken as coherent and uniform, whether or not it could be grown so. This method's gaps are mostly too small, by up to about 0.3 eV in cubic III–V compounds, 0.5 in cubic II–VI ones and 0.9 in ZnO, so it can close a narrow gap that is really open. Against the centre of the top levels in cells of 256 atoms, in r²SCAN without spin–orbit coupling, an alloy's valence edge was mostly within 0.04 eV, but up to 0.12 too low in alloys of very unlike anions, whose highest, partly localised level lay up to 0.18 above it. The small cell also mixes the valleys, so the conduction edge can lie 0.3 eV above the cell's lowest level, and is then uncertain by about 0.1.", "definition": "A barrier is the step in energy that a carrier meets in passing from the first layer into the second, as the mean of the superlattice's two interfaces. For electrons it is the second layer's conduction edge less the first's, and for holes the first layer's valence edge less the second's.", "barriers_eV": {"HSE06": {"electrons": -0.199, "holes": 0.108}, "HSE06 with spin–orbit coupling": {"electrons": -0.199, "holes": 0.122}}, "alignment_as_calculated": "of type II, with electrons in the second layer and holes in the first, whose edges lie 0.67 eV apart, though its smaller barrier is near enough to zero for the method's error to change the type", "first_layer": {"material": "Si0.75Ge0.25", "cell": "one special quasirandom structure of 32 atoms", "unstrained_a_by_Vegards_law_A": 5.486, "mean_strain_in_plane_percent": 1.0, "strain_along_growth_axis_percent": -0.95, "mean_tensile_stress_in_plane_GPa": 1.9, "mean_bond_lengths_A": {"Ge–Ge": 2.44, "Si–Ge": 2.4, "Si–Si": 2.368}, "band_gap_eV": {"HSE06": 0.885, "HSE06 with spin–orbit coupling": 0.869}, "HSE06_valleys_above_conduction_edge_eV": {"Δ": [0.2, 0.2, 0.0], "X": [0.28, 0.31, 0.13], "L": [0.81, 0.82, 0.81, 0.82], "Γ": [2.16]}, "splitting_of_top_two_valence_bands_from_its_parents_under_this_strain_eV": 0.106, "small_cells_own_highest_level_above_the_valence_edge_eV": 0.004, "structure_before_relaxing": {"cell_A": [[7.836, 0.0, 0.0], [0.0, 7.836, 0.0], [0.0, 0.0, 10.87]], "symbols": ["Si", "Si", "Si", "Ge", "Ge", "Si", "Si", "Si", "Si", "Si", "Si", "Si", "Ge", "Si", "Ge", "Si", "Si", "Si", "Si", "Si", "Ge", "Si", "Si", "Si", "Si", "Ge", "Ge", "Si", "Si", "Ge", "Si", "Si"], "positions_A": [[0.0, 0.0, 0.679], [1.959, 0.0, 2.038], [1.959, 1.959, 3.397], [0.0, 1.959, 4.755], [0.0, 0.0, 6.114], [1.959, 0.0, 7.473], [1.959, 1.959, 8.832], [0.0, 1.959, 10.19], [0.0, 3.918, 0.679], [1.959, 3.918, 2.038], [1.959, 5.877, 3.397], [0.0, 5.877, 4.755], [0.0, 3.918, 6.114], [1.959, 3.918, 7.473], [1.959, 5.877, 8.832], [0.0, 5.877, 10.19], [3.918, 0.0, 0.679], [5.877, 0.0, 2.038], [5.877, 1.959, 3.397], [3.918, 1.959, 4.755], [3.918, 0.0, 6.114], [5.877, 0.0, 7.473], [5.877, 1.959, 8.832], [3.918, 1.959, 10.19], [3.918, 3.918, 0.679], [5.877, 3.918, 2.038], [5.877, 5.877, 3.397], [3.918, 5.877, 4.755], [3.918, 3.918, 6.114], [5.877, 3.918, 7.473], [5.877, 5.877, 8.832], [3.918, 5.877, 10.19]]}, "structure_after_relaxing": {"cell_A": [[7.836, 0.0, 0.0], [0.0, 7.836, 0.0], [0.0, 0.0, 10.867]], "symbols": ["Si", "Si", "Si", "Ge", "Ge", "Si", "Si", "Si", "Si", "Si", "Si", "Si", "Ge", "Si", "Ge", "Si", "Si", "Si", "Si", "Si", "Ge", "Si", "Si", "Si", "Si", "Ge", "Ge", "Si", "Si", "Ge", "Si", "Si"], "positions_A": [[0.004, 0.008, 0.685], [1.966, -0.003, 2.027], [1.987, 1.958, 3.353], [0.003, 1.95, 4.707], [0.004, -0.02, 6.142], [1.964, 0.024, 7.502], [1.963, 1.958, 8.839], [0.01, 1.956, 10.188], [0.024, 3.912, 0.658], [1.963, 3.921, 2.02], [1.963, 5.878, 3.375], [0.032, 5.884, 4.736], [0.026, 3.935, 6.112], [1.987, 3.894, 7.48], [1.968, 5.877, 8.846], [-0.016, 5.881, 10.214], [3.914, 0.004, 0.68], [5.869, 0.024, 2.014], [5.848, 1.938, 3.38], [3.913, 1.976, 4.729], [3.913, 0.007, 6.12], [5.872, -0.003, 7.518], [5.874, 1.939, 8.864], [3.909, 1.952, 10.193], [3.895, 3.916, 0.653], [5.874, 3.892, 2.006], [5.873, 5.899, 3.404], [3.886, 5.861, 4.756], [3.893, 3.911, 6.092], [5.847, 3.922, 7.496], [5.871, 5.898, 8.872], [3.936, 5.885, 10.219]]}}, "second_layer": {"material": "Si", "cell": "four atoms", "unstrained_a_by_Vegards_law_A": 5.432, "mean_strain_in_plane_percent": 2.01, "strain_along_growth_axis_percent": -1.54, "mean_tensile_stress_in_plane_GPa": 3.5, "mean_bond_lengths_A": {"Si–Si": 2.372}, "band_gap_eV": {"HSE06": 0.794, "HSE06 with spin–orbit coupling": 0.793}, "HSE06_valleys_above_conduction_edge_eV": {"Δ": [0.33, 0.33, -0.0], "X": [0.47, 0.47, 0.18], "L": [1.13, 1.13, 1.13, 1.13], "Γ": [2.26]}, "r2SCAN_splitting_of_top_two_valence_bands_eV": 0.239, "structure_before_relaxing": {"cell_A": [[3.918, 0.0, 0.0], [0.0, 3.918, 0.0], [0.0, 0.0, 5.332]], "symbols": ["Si", "Si", "Si", "Si"], "positions_A": [[0.0, 0.0, 0.666], [1.959, 0.0, 1.999], [1.959, 1.959, 3.332], [0.0, 1.959, 4.665]]}, "structure_after_relaxing": {"cell_A": [[3.918, 0.0, 0.0], [0.0, 3.918, 0.0], [0.0, 0.0, 5.348]], "symbols": ["Si", "Si", "Si", "Si"], "positions_A": [[-0.0, 0.0, 0.669], [1.959, -0.0, 2.006], [1.959, 1.959, 3.343], [0.0, 1.959, 4.68]]}}, "superlattice_before_relaxing": {"cell_A": [[7.836, 0.0, 0.0], [0.0, 7.836, 0.0], [0.0, 0.0, 32.346]], "symbols": ["Si", "Si", "Si", "Ge", "Ge", "Si", "Si", "Si", "Si", "Si", "Si", "Si", "Ge", "Si", "Ge", "Si", "Si", "Si", "Si", "Si", "Ge", "Si", "Si", "Si", "Si", "Ge", "Ge", "Si", "Si", "Ge", "Si", "Si", "Si", "Si", "Si", "Ge", "Si", "Si", "Si", "Si", "Si", "Si", "Si", "Si", "Si", "Ge", "Ge", "Si", "Si", "Si", "Si", "Si", "Si", "Si", "Si", "Si", "Si", "Si", "Si", "Si", "Si", "Si", "Si", "Si", "Si", "Si", "Si", "Si", "Si", "Si", "Si", "Si", "Si", "Si", "Si", "Si", "Si", "Si", "Si", "Si", "Si", "Si", "Si", "Si", "Si", "Si", "Si", "Si", "Si", "Si", "Si", "Si", "Si", "Si", "Si", "Si"], "positions_A": [[0.004, 0.008, 0.685], [1.966, 7.834, 2.027], [1.987, 1.958, 3.353], [0.003, 1.95, 4.707], [0.004, 7.816, 6.142], [1.964, 0.024, 7.502], [1.963, 1.958, 8.839], [0.01, 1.956, 10.188], [0.024, 3.912, 0.658], [1.963, 3.921, 2.02], [1.963, 5.878, 3.375], [0.032, 5.884, 4.736], [0.026, 3.935, 6.112], [1.987, 3.894, 7.48], [1.968, 5.877, 8.846], [7.82, 5.881, 10.214], [3.914, 0.004, 0.68], [5.869, 0.024, 2.014], [5.848, 1.938, 3.38], [3.913, 1.976, 4.729], [3.913, 0.007, 6.12], [5.872, 7.833, 7.518], [5.874, 1.939, 8.864], [3.909, 1.952, 10.193], [3.895, 3.916, 0.653], [5.874, 3.892, 2.006], [5.873, 5.899, 3.404], [3.886, 5.861, 4.756], [3.893, 3.911, 6.092], [5.847, 3.922, 7.496], [5.871, 5.898, 8.872], [3.936, 5.885, 10.219], [0.004, 0.008, 11.552], [1.966, 7.834, 12.894], [1.987, 1.958, 14.22], [0.003, 1.95, 15.574], [0.024, 3.912, 11.526], [1.963, 3.921, 12.887], [1.963, 5.878, 14.243], [0.032, 5.884, 15.603], [3.914, 0.004, 11.547], [5.869, 0.024, 12.881], [5.848, 1.938, 14.247], [3.913, 1.976, 15.596], [3.895, 3.916, 11.521], [5.874, 3.892, 12.873], [5.873, 5.899, 14.271], [3.886, 5.861, 15.623], [0.0, 0.0, 16.97], [1.959, 0.0, 18.307], [1.959, 1.959, 19.644], [0.0, 1.959, 20.981], [0.0, 0.0, 22.318], [1.959, 0.0, 23.655], [1.959, 1.959, 24.992], [0.0, 1.959, 26.329], [0.0, 0.0, 27.666], [1.959, 0.0, 29.003], [1.959, 1.959, 30.341], [0.0, 1.959, 31.678], [0.0, 3.918, 16.97], [1.959, 3.918, 18.307], [1.959, 5.877, 19.644], [0.0, 5.877, 20.981], [0.0, 3.918, 22.318], [1.959, 3.918, 23.655], [1.959, 5.877, 24.992], [0.0, 5.877, 26.329], [0.0, 3.918, 27.666], [1.959, 3.918, 29.003], [1.959, 5.877, 30.341], [0.0, 5.877, 31.678], [3.918, 0.0, 16.97], [5.877, 0.0, 18.307], [5.877, 1.959, 19.644], [3.918, 1.959, 20.981], [3.918, 0.0, 22.318], [5.877, 0.0, 23.655], [5.877, 1.959, 24.992], [3.918, 1.959, 26.329], [3.918, 0.0, 27.666], [5.877, 0.0, 29.003], [5.877, 1.959, 30.341], [3.918, 1.959, 31.678], [3.918, 3.918, 16.97], [5.877, 3.918, 18.307], [5.877, 5.877, 19.644], [3.918, 5.877, 20.981], [3.918, 3.918, 22.318], [5.877, 3.918, 23.655], [5.877, 5.877, 24.992], [3.918, 5.877, 26.329], [3.918, 3.918, 27.666], [5.877, 3.918, 29.003], [5.877, 5.877, 30.341], [3.918, 5.877, 31.678]]}, "superlattice_after_relaxing": {"cell_A": [[7.836, 0.0, 0.0], [0.0, 7.836, 0.0], [0.0, 0.0, 32.346]], "symbols": ["Si", "Si", "Si", "Ge", "Ge", "Si", "Si", "Si", "Si", "Si", "Si", "Si", "Ge", "Si", "Ge", "Si", "Si", "Si", "Si", "Si", "Ge", "Si", "Si", "Si", "Si", "Ge", "Ge", "Si", "Si", "Ge", "Si", "Si", "Si", "Si", "Si", "Ge", "Si", "Si", "Si", "Si", "Si", "Si", "Si", "Si", "Si", "Ge", "Ge", "Si", "Si", "Si", "Si", "Si", "Si", "Si", "Si", "Si", "Si", "Si", "Si", "Si", "Si", "Si", "Si", "Si", "Si", "Si", "Si", "Si", "Si", "Si", "Si", "Si", "Si", "Si", "Si", "Si", "Si", "Si", "Si", "Si", "Si", "Si", "Si", "Si", "Si", "Si", "Si", "Si", "Si", "Si", "Si", "Si", "Si", "Si", "Si", "Si"], "positions_A": [[0.003, 0.005, 0.687], [1.969, 7.833, 2.022], [1.989, 1.957, 3.35], [0.002, 1.95, 4.702], [0.004, 7.817, 6.143], [1.964, 0.025, 7.505], [1.964, 1.959, 8.844], [0.011, 1.957, 10.192], [0.029, 3.915, 0.657], [1.964, 3.922, 2.021], [1.964, 5.88, 3.375], [0.032, 5.885, 4.735], [0.026, 3.935, 6.112], [1.988, 3.893, 7.482], [1.968, 5.877, 8.851], [7.82, 5.881, 10.22], [3.914, -0.001, 0.667], [5.866, 0.018, 2.008], [5.846, 1.939, 3.37], [3.914, 1.976, 4.727], [3.914, 0.008, 6.121], [5.872, 7.833, 7.523], [5.874, 1.939, 8.87], [3.908, 1.952, 10.199], [3.888, 3.921, 0.647], [5.872, 3.898, 1.998], [5.871, 5.899, 3.404], [3.885, 5.86, 4.758], [3.893, 3.911, 6.093], [5.847, 3.922, 7.5], [5.87, 5.899, 8.879], [3.936, 5.885, 10.228], [0.005, 0.009, 11.557], [1.963, 7.833, 12.906], [1.984, 1.96, 14.233], [0.007, 1.953, 15.606], [0.024, 3.911, 11.533], [1.962, 3.921, 12.896], [1.959, 5.876, 14.255], [0.03, 5.88, 15.628], [3.913, 0.005, 11.558], [5.873, 0.026, 12.886], [5.853, 1.934, 14.261], [3.911, 1.956, 15.606], [3.895, 3.914, 11.53], [5.875, 3.891, 12.885], [5.878, 5.903, 14.277], [3.889, 5.879, 15.626], [0.011, -0.021, 16.979], [1.964, 0.001, 18.312], [1.96, 1.96, 19.644], [-0.003, 1.96, 20.974], [-0.001, -0.0, 22.312], [1.959, 0.0, 23.65], [1.959, 1.959, 24.989], [-0.001, 1.96, 26.326], [-0.003, 0.0, 27.661], [1.958, -0.001, 28.992], [1.957, 1.953, 30.328], [0.009, 1.954, 31.677], [0.006, 3.937, 16.97], [1.962, 3.916, 18.303], [1.962, 5.875, 19.642], [-0.001, 5.876, 20.974], [-0.002, 3.918, 22.313], [1.959, 3.918, 23.651], [1.959, 5.877, 24.989], [-0.001, 5.877, 26.326], [-0.001, 3.918, 27.664], [1.957, 3.92, 29.002], [1.956, 5.883, 30.335], [0.004, 5.883, 31.684], [3.907, 0.001, 16.958], [5.873, -0.005, 18.291], [5.876, 1.959, 19.629], [3.921, 1.959, 20.975], [3.919, 0.001, 22.314], [5.877, -0.0, 23.652], [5.877, 1.959, 24.989], [3.919, 1.96, 26.327], [3.92, -0.0, 27.663], [5.878, 0.001, 29.005], [5.878, 1.959, 30.346], [3.908, 1.956, 31.671], [3.913, 3.915, 16.949], [5.874, 3.922, 18.29], [5.874, 5.877, 19.636], [3.919, 5.876, 20.979], [3.919, 3.917, 22.315], [5.877, 3.918, 23.652], [5.877, 5.877, 24.988], [3.919, 5.877, 26.327], [3.919, 3.919, 27.667], [5.878, 3.918, 29.006], [5.88, 5.878, 30.344], [3.914, 5.881, 31.669]]}, "run_times": ["r²SCAN+rVV10 relaxation of a strained layer in VASP, 2 runs (4 to 32 atoms): 91 to 778 s each on 16 vCPUs (AMD EPYC).", "r²SCAN and HSE06 levels of a strained layer in VASP, 2 runs (4 to 32 atoms): 33 to 1,236 s each on 16 vCPUs (AMD EPYC).", "r²SCAN levels of a strained layer, without and with spin–orbit coupling, in VASP, 2 runs (4 to 32 atoms): 32 to 315 s each on 16 vCPUs (AMD EPYC).", "r²SCAN relaxation of the superlattice in VASP (96 atoms): 321 s on 60 vCPUs (Intel Xeon)."]}